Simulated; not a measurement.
{"formula": "La2AlGe2", "space_group": "C2/m", "property": "relaxed structure and formation energy", "method": {"name": "r²SCAN", "program": "dft", "known_error": "On alloys and other crystals with few anions or none in our tests, it missed measured formation enthalpies by 0.05 eV per atom and volumes by 1.5% on average. Its competing phases and elements may have used any of our builds. Put on one zero, their energies agreed within 0.13 meV per atom in nine of ten, but about one magnetic run in fifty ended in another state."}, "notes": ["A learned potential took the relaxation's first steps, and DFT finished it. No distortion of lower symmetry was looked for, except any that an order of spins or orbitals brings, so the crystal may be unstable against one.", "The hull is built from a list of measured and predicted phases of these elements, in the same method. Most of those were relaxed by a learned potential and then loosely by DFT, which in a few left the potential's cell as it was.", "The states at the Fermi level are averaged over about 0.1 eV.", "A label such as La1 counts that element's sites, in the structure's order.", "The formation energy is relative to double hcp La, fcc Al and diamond Ge."], "structure": {"cell": {"a": 11.515, "b": 4.313, "c": 11.001, "beta": 111.28}, "sites": [["La", "4i", 0.0906, 0, 0.4113], ["La", "4i", 0.2998, 0, 0.8547], ["Al", "4i", 0.4425, 0, 0.1969], ["Ge", "4i", 0.0526, 0, 0.9192], ["Ge", "4i", 0.3413, 0, 0.3594]], "relaxed_in": "r²SCAN", "before_relaxation": {"source": "a calculated one from the Alexandria database", "space_group": "C2/m", "cell": {"a": 11.464, "b": 4.338, "c": 11.06, "beta": 112.43}, "sites": [["La", "4i", 0.0915, 0, 0.4112], ["La", "4i", 0.2999, 0, 0.8547], ["Al", "4i", 0.441, 0, 0.1963], ["Ge", "4i", 0.0512, 0, 0.9176], ["Ge", "4i", 0.3435, 0, 0.362]]}}, "values": {"formation_energy_eV_per_atom": -0.825, "energy_above_hull_meV_per_atom": 34, "cohesive_energy_eV_per_atom": 4.67, "band_gap_eV": 0.0, "states_at_fermi_level_per_eV_per_atom": 0.31, "unenhanced_sommerfeld_coefficient_mJ_per_K2_per_mol_of_atoms": 0.73, "density_g_per_cm3": 5.87, "volume_Å3_per_atom": 25.46, "magnetic_order": "none", "dimensions_of_bonding": 3, "is_polar": false, "nearest_neighbours_Å": {"Al–Ge": 2.46, "Ge–Ge": 2.49, "La–Ge": 3.14}, "neighbours": {"La1": "6 Ge at 3.14 to 3.47 Å, 2 Al at 3.19 Å and 1 La at 3.33 Å", "La2": "7 Ge (3 at 3.17, 2 at 3.26 and 2 at 3.48 Å) and 4 Al (1 at 3.22, 2 at 3.41 and 1 at 3.52 Å)", "Al": "3 Ge (1 at 2.46 and 2 at 2.52 Å) and 6 La at 3.19 to 3.52 Å", "Ge1": "1 Ge at 2.49 Å, 2 Al at 2.52 Å and 6 La at 3.17 to 3.48 Å", "Ge2": "1 Al at 2.46 Å and 7 La at 3.14 to 3.47 Å"}, "lowest_mixture_of_other_formulas": [{"formula": "LaAlGe", "space_group": "I4_1md", "share_of_atoms": 0.6, "formation_energy_eV_per_atom": -0.803, "structure_is_from": "the Materials Project"}, {"formula": "LaGe", "space_group": "Cmcm", "share_of_atoms": 0.4, "formation_energy_eV_per_atom": -0.942, "structure_is_from": "the Materials Project"}], "energy_above_that_mixture_meV_per_atom": 34}, "notes_on_the_results": {"notes": ["Another structure of this formula, one built by analogy in space group C2/c, lies 24 meV per atom above the crystal.", "No lower state came from starting with parallel spins."]}, "run_times": {"relaxation_and_ground_state": ["The learned potential PET-MAD, first guess at the structure, which DFT may not use (10 atoms): 13 s on 4 vCPUs (Intel Xeon).", "r²SCAN single point, 2 runs (10 atoms): 12 s (128 k-points, light settings) and 23 s (40 k-points, spin-polarised) on 4 vCPUs.", "r²SCAN single point, 3 runs (10 atoms): from 8 s (128 k-points, spin-polarised, light settings) to 14 s (400 k-points) on 16 vCPUs (AMD EPYC), summing to 31 s.", "r²SCAN relaxation (10 atoms, 180 k-points, 7 steps): 26 s on 16 vCPUs (Intel Xeon).", "r²SCAN single point with band energies (10 atoms, 180 k-points, bands at 282 k-points): 19 s on 16 vCPUs (AMD EPYC).", "Together these used 23 vCPU-minutes."]}}